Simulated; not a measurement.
{"formula": "Cs2UCl6", "space_group": "P-3m1", "property": "lattice thermal conductivity", "of": {"temperature_K": 300}, "method": {"name": "the phonons' Boltzmann equation with three-phonon, four-phonon and isotope scattering but none by spins, and wave-like tunnelling between branches, on forces from r²SCAN+U", "program": "The DFT code, phono3py 4.13 and FourPhonon 1.3, with our own scripts for the force constants", "known_error": "In our tests near 300 K, some in PBEsol, crystals that were too anharmonic for this method or had imaginary modes came out at 0.3 to 4 times the measured value."}, "notes": ["The forces are those of the ferromagnetic state that was calculated, at 0 K. Heat that the spins carry is left out, and so is their scattering of phonons. That scattering would lower the lattice's part, above all where the spins are disordered. In our test at 300 K, MnF₂, MnO and MnTe, and NiO and Fe₂O₃ with a U, came out at 0.7 to 1.4 times their measured conductivities, but Cr₂O₃ at 3.4 times.", "Wavevectors q are in the reciprocal axes of the conventional cell.", "The vibrations are calculated without spin–orbit coupling, which can shift them with such heavy atoms.", "The remaining notes are on the crystal's structure and ground state.", "The ground state's moments on uranium are the spins alone, without the orbital moments that spin–orbit coupling brings. The real moments on uranium, and their order, may be quite different, or they may vanish.", "In our tests on UO₂, CeO₂ and CeF₃, the gap in r²SCAN+U was about 1 to 3 eV too narrow (against the measured gaps in Chen and Kaltsoyannis, J. Phys. Chem. C 126, 11426, 2022; Lukens et al., Chemical Science, 2023; and Itoh et al., Journal of Luminescence, 2009).", "With spin–orbit coupling a gap in r²SCAN+U is usually too narrow, so it needn't be nearer the real one than the gap without.", "r²SCAN+U can choose the wrong magnetic order, or give one to a crystal that really has none."], "caution": "Some of these results are doubtful; see the notes after them.", "structure": {"cell": {"a": 7.533, "c": 6.126}, "sites": [["Cs", "2d", "1/3", "2/3", 0.2669], ["U", "1a", 0, 0, 0], ["Cl", "6i", 0.1673, 0.8327, 0.7597]], "relaxed_in": "r²SCAN+U (U = 1 eV on uranium)", "starting_structure": "a measured one from the Crystallography Open Database"}, "values": {"conductivity_W_per_m_K": null}, "ground_state": {"method": "r²SCAN+U", "program": "dft", "energy_above_hull_meV_per_atom": 0, "magnetic_order": "ferromagnetic", "kind_of_order_is_decided_in_this_method": false}, "notes_on_the_results": {"notes": ["The conductivity isn't settled, since at 300 K the calculated widths of its phonons are on average 10.6% of their frequencies, and we trust this perturbation theory only up to 8%. Without four-phonon scattering, whose calculated rates are unsure once they are so high, the mean width would be 6.6%. The fitted force constants give no imaginary phonon.", "The solution itself came to 0.33 W/(m K), as a mean over directions. That and the figures below may be far off, and count as no values. In our tests, crystals that were too anharmonic mostly came out at 0.4 to 0.9 times their measured conductivities, but CuI at 4 times. The force constants were fitted to the forces in 100 randomly displaced supercells, with Born charges found by perturbation theory with PBEsol+U, on the crystal as relaxed in that, with a U of 4 eV on uranium.", "By direction, the solution came to 0.37 W/(m K) in the plane of a and b, and 0.26 along c.", "The heat capacity is 1.19 MJ/(m³ K). In displacements as large as classical thermal motion's, the cubic forces are 24% of the harmonic ones. The strongest bonds set that figure, which says little of a loosely held atom. Over all the modes, most of which carry little heat, the phonons' widths are on average 10.6% of their frequencies, and would be 6.6% without four-phonon scattering. Four-phonon collisions make 23% of the scattering of those that carry the heat.", "Half of the heat is carried by phonons below 28 cm⁻¹, and nine tenths below 240, in a spectrum that reaches 300 and whose widest gap runs from 125 to 215. Half is carried by free paths of over 3.2 nm, in modes that hold 2.1% of the heat capacity. Half is carried by phonons that are faster than 1.2 km/s, and half by those that live longer than 2.7 ps. These medians follow whichever modes still carry the heat, so more scattering can raise them.", "By frequency, in steps of 50 cm⁻¹ from zero, the shares of the heat are 71, 11, 2, 0, 7 and 9%. By branch, counted from the lowest at each wavevector, the first 6 carry 17, 23, 27, 1, 1 and 1%, and the other 21 together 31%.", "These are the 8 modes with the largest shares of the heat on this mesh of 1,053 wavevectors, each with its number of equivalent wavevectors, its frequency, speed and lifetime, and their joint share: branch 3 at q = (1/9, 0, 0), ×6, 15 cm⁻¹, 2.5 km/s, 12 ps, 5.6%; branch 2 at q = (1/9, 0, 0), ×6, 8 cm⁻¹, 1.4 km/s, 20 ps, 2.9%; branch 3 at q = (0, 1/9, 1/13), ×6, 17 cm⁻¹, 2.4 km/s, 8.1 ps, 2.6%; branch 3 at q = (1/9, 0, 1/13), ×6, 16 cm⁻¹, 2.3 km/s, 6.5 ps, 2.0%; branch 3 at q = (1/9, 1/9, 1/13), ×12, 26 cm⁻¹, 2.2 km/s, 4.0 ps, 1.8%; branch 1 at q = (1/9, 0, 0), ×6, 7 cm⁻¹, 1.2 km/s, 14 ps, 1.4%; branch 3 at q = (0, 0, 1/13), ×2, 9 cm⁻¹, 2.2 km/s, 16 ps, 1.3%; branch 2 at q = (1/9, 0, 1/13), ×6, 10 cm⁻¹, 1.4 km/s, 12 ps, 1.2%. The modes nearest Γ also stand for the longer waves that the mesh misses, so their shares, and those of the lowest frequencies, depend on the mesh. The four-phonon rates are sampled at random, so the lifetime and share of a mode that is scattered mostly that way can be far off.", "It would be 24% higher without four-phonon scattering, 1% higher with one isotope of each element, and the same by relaxation times, which treat every collision as resisting the flow. Tunnelling between modes gives 35% of it, or 0.12 W/(m K), which is left out of the shares of the heat above. Our own correction for the longest sound waves, which phono3py's mesh samples poorly, gives 6% of the conductivity. In grains of 100 nm, whose walls scatter every phonon, it is 0.32 W/(m K), or 97% as much. That includes 0.12 W/(m K) of tunnelling, which was calculated again with the walls' scattering added to the modes' widths. Of the heat in those grains, tunnelling aside, half is carried below 29 cm⁻¹ and nine tenths below 245, and the lowest three branches carry 64%. With tunnelling, the conductivity within such a grain is 0.35 W/(m K) along a, 0.35 along b and 0.25 along c. Tunnelling isn't calculated again for the mean values without four-phonon scattering and with one isotope of each element, but is held at 0.12 W/(m K).", "By the fitted force constants, the lowest optical mode at Γ is 39 cm⁻¹, moving the atoms mostly perpendicular to c, with 100% of its kinetic energy on Cl; and the lowest mode of the waves that double the cell, at M, is 25 cm⁻¹, moving the atoms mostly along c, with 50% of its kinetic energy on U, 38% on Cl and 12% on Cs. Under 40 cm⁻¹ the fit can be off by tens of cm⁻¹, and can hide a weak instability. A mode can be low because its atoms are heavy, so these shares needn't show which atom is held most loosely.", "At 300 K its phonons are strongly damped. Heat then also shifts their frequencies, which is left out, and can change the value by a third or more.", "A separate calculation of its harmonic spectrum, by frozen waves, found no imaginary mode at its own wavevectors.", "The remaining notes are on the crystal's structure and ground state.", "The magnetic order is undecided, since the lowest states are too close to rank with confidence.", "The gap depends on the order: in r²SCAN+U and on the same k-points, another state, with opposed spins and no net moment, has a gap that is 0.09 eV wider."]}, "run_times": {"this_property": ["Drawing of randomly displaced supercells: 2 s on 4 vCPUs (AMD EPYC).", "r²SCAN+U single point, 104 runs (spin-polarised): from 60 s (27 atoms, 2×2×2 k-mesh) to 45 min (45 atoms, 2×2×2 k-mesh) on 16 vCPUs (AMD EPYC), summing to 24 h.", "PBEsol+U single point, 5 runs (9 atoms, spin-polarised): from 4 s (3×3×3 k-mesh, light settings) to 13 s (150 k-points) on 4 vCPUs (AMD EPYC), summing to 45 s.", "PBEsol+U search for the lowest filling of the orbitals, 2 runs (9 atoms, 9 k-points, spin-polarised, light settings): 3 to 14 s each on 4 vCPUs (AMD EPYC).", "PBEsol+U relaxation (9 atoms, 36 k-points, spin-polarised, 5 steps): 38 s on 4 vCPUs (AMD EPYC).", "PBEsol+U single point with band energies (9 atoms, 150 k-points, bands at 55 k-points, spin-polarised): 15 s on 16 vCPUs (AMD EPYC).", "PBEsol+U single point with band energies (9 atoms, 150 k-points, bands at 50 k-points, spin-polarised): 21 s on 4 vCPUs (AMD EPYC).", "PBEsol+U DFPT permittivity and Born charges with their ground state (9 atoms, 36 k-points, 4×4×4 k-mesh for the field's response in a reduced basis, 8×8×8 k-mesh for the sum of the electric susceptibility, spin-polarised): 85 s on 16 vCPUs (AMD EPYC).", "phono3py and FourPhonon, phonon Boltzmann transport with three-phonon scattering and randomly sampled four-phonon processes, after a fit of force constants to given forces (9 atoms, 1,053 three-phonon q-points): 2.9 min on 16 vCPUs (AMD EPYC).", "Together these used 380 vCPU-hours."]}}